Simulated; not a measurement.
{"formula": "Ba3Sn2O7", "space_group": "I4/mmm", "property": "Mössbauer parameters", "of": {"nucleus": "119Sn"}, "method": {"name": "r²SCAN", "program": "dft", "known_error": "In our tests its isomer shifts missed 27 measured ones by 0.12 mm/s on average, and its splittings were typically a quarter off, and too large for tin(II)."}, "notes": ["The parameters are for atoms at rest. The splitting has the sign of eQVzz, for the excited nucleus's tabulated quadrupole moment Q of −132 mb (Stone, IAEA, INDC(NDS)-0833, 2021).", "The isomer shift is against CaSnO₃ or SnO₂, from the density at the nucleus by a straight line that is fitted to measured shifts. How well it ranks similar crystals hasn't been tested.", "Spin–orbit coupling is left out, which can move the gradients at and beside Sn. In our tests it moved some heavy elements' by next to nothing, and Bi's in Bi₂Se₃ by over half.", "The remaining notes are on the crystal's structure and ground state.", "The gap in r²SCAN is typically 20 to 30% too narrow, by our tests."], "values": {"sites": {"Sn": {"isomer_shift_mm_per_s": 0.12, "quadrupole_splitting_mm_per_s": 0.43, "Vzz_1e21_V_per_m2": -5.18, "asymmetry": 0, "Vzz_axis": "along c (towards a neighbouring O)"}}}, "structure": {"cell": {"a": 4.148, "c": 21.563}, "sites": [["Ba", "2a", 0, 0, 0], ["Ba", "4e", 0, 0, 0.1853], ["Sn", "4e", 0, 0, 0.4038], ["O", "2b", 0, 0, 0.5], ["O", "4e", 0, 0, 0.3083], ["O", "8g", 0, 0.5, 0.0952]], "relaxed_in": "r²SCAN", "starting_structure": "a calculated one from the Open Quantum Materials Database"}, "ground_state": {"method": "r²SCAN", "program": "dft", "energy_above_hull_meV_per_atom": 0, "magnetic_order": "none"}, "notes_on_the_results": {"notes": ["By Löwdin's projections, Sn's valence shell holds 0.76 s and 1.51 p electrons, of which the p orbital along the axis of Vzz holds 0.51 electrons, and the two across it 0.50 each on average. These counts move charge from anions to cations, so they compare only between sites with like neighbours, and to about 0.03 electron. So small an imbalance says little about the gradient. In a few test crystals an s electron was worth about +3.6 mm/s of shift, and a p electron −0.4."]}, "run_times": {"this_property": ["r²SCAN single point with electric field gradients (12 atoms, 243 k-points): 7 s on 4 vCPUs (AMD EPYC).", "r²SCAN single point (12 atoms, 243 k-points): 8 s on 4 vCPUs (AMD EPYC).", "Together these used 60 vCPU-seconds."]}}